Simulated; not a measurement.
{"formula": "SiO2", "space_group": "P6_522", "property": "relaxed structure and formation energy", "method": {"name": "r²SCAN", "program": "dft", "known_error": "On oxides and halides in our tests, it missed measured formation enthalpies by 0.07 eV per atom and volumes by 1% on average. Its competing phases and elements may have used any of our builds. Put on one zero, their energies agreed within 0.13 meV per atom in nine of ten, but about one magnetic run in fifty ended in another state."}, "notes": ["A learned potential took the relaxation's first steps, and DFT finished it. No distortion of lower symmetry was looked for, except any that an order of spins or orbitals brings, so the crystal may be unstable against one.", "The hull is built from a list of measured and predicted phases of these elements, in the same method. Most of those were relaxed by a learned potential and then loosely by DFT, which in a few left the potential's cell as it was.", "A label such as O1 counts that element's sites, in the structure's order.", "The formation energy is relative to diamond Si and O₂ molecules.", "The gap in r²SCAN is typically 20 to 30% too narrow, by our tests."], "values": {"formation_energy_eV_per_atom": -3.001, "energy_above_hull_meV_per_atom": 20, "cohesive_energy_eV_per_atom": 6.45, "band_gap_eV": 6.37, "gap_is_direct": false, "least_direct_gap_eV": 6.52, "density_g_per_cm3": 1.85, "volume_Å3_per_atom": 17.98, "magnetic_order": "none", "dimensions_of_bonding": 3, "is_polar": false, "nearest_neighbours_Å": {"Si–O": 1.6}, "neighbours": {"Si": "4 O at 1.60 Å [SiO₄ tetrahedron]", "O1": "2 Si at 1.60 Å (163° apart)", "O2": "2 Si at 1.60 Å (176° apart)"}, "shortest_distances_of_other_pairs_Å": {"Si–Si": 3.17}, "lowest_mixture_of_other_formulas": [{"formula": "Si6O13", "space_group": "C2/m", "share_of_atoms": 0.745, "formation_energy_eV_per_atom": -2.693, "structure_is_from": "the Materials Project"}, {"formula": "Si5O8", "space_group": "P1", "share_of_atoms": 0.255, "formation_energy_eV_per_atom": -2.453, "structure_is_from": "the Materials Project"}], "energy_above_that_mixture_meV_per_atom": -369}, "measured": ["Measured on SiO2 (phase not stated): band gap 9.0 eV (indirect).", "Measured on SiO2 (phase not stated): band gap 9.0 eV (300 K).", "Measured on SiO2 (amorphous, fused silica): band gap 8.9 eV.", "Measured on SiO2 (α): cohesive energy 1851 kJ/mol (0 K, from formation enthalpies).", "Measured on SiO2 (α-tridymite): cohesive energy 6.3675 eV per atom (0 K).", "Measured on SiO2 (phase not stated): cohesive energy 1864.9 kJ/mol (enthalpy of atomisation at 298 K).", "Measured on SiO2 (amorphous, fused quartz fiber): density 2.2 g/cm³.", "Measured on SiO2 (phase not stated): density 2.65 g/cm³ (crystalline).", "Measured on SiO2 (α tridymite, C2/c): density 2270 kg/m³.", "Measured on SiO2 (alpha, P3121): formation enthalpy -910.94 kJ/mol (298 K).", "Measured on SiO2 (α-tridymite): formation enthalpy -909.06 kJ/mol (298 K).", "Measured on SiO2 (amorphous): formation enthalpy -903.49 kJ/mol (298.15 K).", "Measured on SiO2 (P42/mnm): optical gap 8.75 eV (single crystal, 290 K, optical absorption threshold).", "Measured on SiO2 (P3221): volume 12.57 Å³/atom (diffraction).", "Measured on SiO2 (P3221): volume 12.58 Å³/atom (298 K, diffraction).", "Measured on SiO2 (P3221): volume 12.54 Å³/atom (diffraction)."], "structure": {"cell": {"a": 7.298, "c": 7.016}, "sites": [["Si", "6b", 0.2332, 0.4664, 0.75], ["O", "6a", 0.3171, 0, 0], ["O", "6b", 0.6126, 0.2252, 0.75]], "relaxed_in": "r²SCAN", "before_relaxation": {"source": "a calculated one from the Alexandria database", "space_group": "P6_522", "cell": {"a": 7.356, "c": 7.069}, "sites": [["Si", "6b", 0.2331, 0.4662, 0.75], ["O", "6a", 0.3165, 0, 0], ["O", "6b", 0.6123, 0.2246, 0.75]]}}, "notes_on_the_results": {"notes": ["Through its 4 O, Si shares corners with 4 Si (Si–O–Si 163 to 176°).", "The crystal lies 20 meV per atom above another structure of this formula, a measured one (COD 9005017) in space group P3_221. That structure has a formation energy of −3.021 eV per atom and 12.6 Å³ per atom, and is listed with 9 atoms in its primitive cell. On its own mesh of k-points, that structure's gap is 6.6 eV in r²SCAN.", "No moments survive from a start with parallel spins.", "The band gap is indirect, from a point near k = (0.33, 0.33, 0.39) to Γ. The least direct gap lies at a point near k = (0, 0, 0.03). Here k is in the reciprocal axes of the conventional cell."]}, "run_times": {"relaxation_and_ground_state": ["The learned potential PET-MAD, first guess at the structure, which DFT may not use (18 atoms): 11 s on 4 vCPUs (AMD EPYC).", "r²SCAN single point, 2 runs (18 atoms): 18 s (4×4×4 k-mesh, spin-polarised) and 18 s (150 k-points) on 4 vCPUs (Intel Xeon).", "r²SCAN relaxation (18 atoms, 4×4×4 k-mesh, 4 steps): 19 s on 4 vCPUs (Intel Xeon).", "r²SCAN single point with band energies, 3 runs (18 atoms, 4×4×4 k-mesh): from 24 s (bands at 9 k-points) to 45 s (bands at 29 k-points) on 4 vCPUs (Intel Xeon), summing to 94 s.", "Together these used 11 vCPU-minutes."]}}